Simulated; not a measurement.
{"material": "amorphous Si₂₂Se₇₈", "family": "selector and phase-change alloys", "design": {"base": "Se", "second": "Si", "second_percent": 22, "third": null, "third_percent": 0, "fourth": null, "fourth_percent": 0}, "nominal_atomic_percent": {"Se": 78.0, "Si": 22.0}, "method": "One cell of this glass, which learned potentials quenched from the melt and DFT then relaxed. One cell's values scatter about the glass's. The melts were cooled under a load, which was chosen to bring six trial glasses near their measured densities. So fast a quench leaves more disorder than a real glass has, and the composition may really crystallise or unmix. VASP then calculated the cells in r²SCAN+rVV10 at one k-point, without spin. A cell counts as relaxed if no force is over 0.15 eV/Å. A learned potential proposes how the ions follow a strain or a field, and directions in which it slides are pinned. That can leave one cell's modulus a fifth too high. The moduli are Voigt's averages, an upper bound. Neighbours are counted within 0.4 Å of the sum of their covalent radii but not across four-membered rings, and their means are over the atoms. The mean bond length averages each kind of bond's median. The formation energy is from the elements' crystals and molecules, whose runs had their own cutoff and k-meshes, with no correction. The electrons' responses are plain r²SCAN's. The spectrum is of independent electrons on a finer mesh, with the empty bands raised by HSE06's shift. Tauc's line is fitted where α is 100,000 to 400,000 per cm. The index is at 1550 nm, from that spectrum alone. The index leaves out the defects' absorption, below the Tauc gap or under 0.25 eV in r²SCAN. A nearly gapless cell's index can be a fifth from the others'.", "check_against_measurements": {"summary": "Against measurements on chalcogenide films and glasses, this method's mean error, and its root-mean-square error in a change, were: density 3% low and 4% (32 cases, and 1 with no value); Young's modulus 14% low and 20% (32 cases); index 7% high and 11% (18 cases); dielectric constant κ 4% high and 24% (8 cases, and 2 with no value); Tauc gap 22% low and 29% (27 cases). Over amorphous materials of all sorts, they were 1% high and 2% for 50 bond lengths, and 1% high and 13% for 53 coordination numbers. Between like materials the Tauc gap did no better than predicting no change. There were too few cases to judge dielectric constant κ. No formation energy or thermal conductivity was compared.", "properties": {"density": {"bar": "met", "least_change_taken_as_resolved": "10%"}, "Young's modulus": {"bar": "missed, with an error in a change of 20%, against a bar of 13% and 44% for predicting no change", "least_change_taken_as_resolved": "22%"}, "refractive index": {"bar": "missed, with an error in a change of 11%, against a bar of 3.5% and 22% for predicting no change", "least_change_taken_as_resolved": "13%"}, "mean bond length": {"bar": "missed, with an error in a change of 2.7% among films, against a bar of 2% and 22% for predicting no change", "least_change_taken_as_resolved": "4%"}, "mean coordination number": {"bar": "missed, with an error in a change of 13% (15% among films), against a bar of 10% and 69% for predicting no change", "least_change_taken_as_resolved": "17%"}}, "failed": {"Tauc gap, between like materials": "an error in a change of 29%, against a bar of 9% and 24% for predicting no change"}}, "atoms_in_the_cell": {"Se": 78, "Si": 22}, "density_g_per_cm3": 3.682, "youngs_modulus_gpa": 13.28, "mean_coordination": 2.44, "mean_bond_length_angstrom": 2.31, "formation_energy_ev_per_atom": -0.256, "static_dielectric_constant": 6.233, "refractive_index": 2.245, "bulk_modulus_gpa": 10.062, "shear_modulus_gpa": 5.187, "electronic_dielectric_constant": 5.12, "hse06_gap_between_levels_at_gamma_ev": 2.374, "failures": [], "structure_from_the_learned_potential": {"cubic_cell_side_angstrom": 14.517, "positions_angstrom": {"Se": [[11.728, 5.203, 4.297], [11.383, 12.287, 12.397], [13.108, 9.01, 6.483], [4.305, 9.76, 9.882], [6.255, 14.306, 6.02], [8.736, 13.629, 3.264], [6.64, 3.382, 6.941], [6.718, 7.079, 4.557], [9.566, 1.532, 6.098], [4.185, 3.544, 1.693], [13.258, 10.996, 7.627], [13.957, 13.141, 1.85], [13.267, 5.641, 7.554], [9.509, 9.551, 14.205], [4.061, 12.337, 12.834], [1.533, 10.785, 0.802], [2.048, 5.734, 11.667], [5.718, 6.51, 8.406], [9.344, 12.135, 6.714], [0.585, 0.903, 4.211], [13.629, 2.9, 13.339], [13.137, 9.032, 13.41], [14.057, 8.345, 11.331], [4.201, 9.069, 2.697], [0.861, 14.455, 12.869], [3.924, 2.469, 12.749], [2.285, 12.083, 4.288], [14.191, 3.204, 1.179], [4.433, 9.158, 6.448], [0.748, 12.231, 12.123], [2.786, 14.456, 1.253], [0.877, 10.769, 8.749], [3.756, 1.88, 4.926], [8.143, 8.862, 7.595], [7.966, 7.392, 11.767], [10.344, 12.965, 14.437], [4.839, 8.503, 11.801], [1.549, 0.106, 7.275], [10.577, 4.605, 2.347], [12.016, 13.397, 5.106], [8.85, 0.663, 11.054], [11.195, 6.294, 13.051], [10.684, 11.013, 1.14], [2.179, 4.874, 13.851], [3.224, 3.584, 8.144], [4.951, 14.332, 2.211], [1.945, 7.153, 8.474], [13.095, 0.691, 13.235], [0.137, 2.711, 9.796], [7.355, 2.142, 14.143], [12.763, 1.968, 6.963], [6.334, 12.591, 13.528], [5.327, 10.526, 1.164], [10.641, 9.28, 10.58], [0.365, 4.999, 5.946], [7.518, 13.431, 10.168], [10.375, 5.95, 9.211], [3.731, 5.565, 5.29], [1.429, 6.403, 0.912], [2.455, 14.117, 9.427], [14.255, 6.025, 11.449], [13.236, 13.764, 9.463], [5.176, 0.911, 11.401], [7.216, 2.535, 3.392], [5.978, 5.583, 14.033], [11.148, 3.825, 9.941], [9.664, 4.453, 13.398], [9.986, 9.192, 4.337], [1.105, 8.487, 3.796], [11.521, 1.438, 2.769], [2.952, 8.697, 13.162], [7.082, 3.973, 10.786], [13.744, 5.434, 1.363], [7.55, 11.707, 11.754], [9.78, 5.471, 5.604], [9.389, 6.646, 2.051], [6.737, 10.943, 4.658], [13.493, 9.413, 4.198]], "Si": [[13.145, 14.507, 3.476], [8.99, 7.127, 4.266], [10.362, 0.264, 4.347], [5.407, 3.372, 14.271], [5.055, 1.94, 3.043], [12.962, 3.61, 8.554], [1.403, 13.685, 2.902], [2.307, 5.375, 7.071], [14.25, 0.976, 8.345], [6.32, 7.883, 6.674], [4.036, 8.057, 8.397], [7.794, 12.866, 5.194], [7.132, 1.955, 11.849], [7.674, 5.284, 12.557], [2.267, 10.243, 2.9], [10.158, 7.117, 11.192], [7.367, 1.733, 5.525], [11.153, 9.995, 12.673], [3.557, 10.594, 14.243], [8.572, 10.197, 5.808], [4.463, 3.603, 6.241], [0.708, 12.727, 9.889]]}}, "structure_relaxed_by_dft": {"cubic_cell_side_angstrom": 14.513, "positions_angstrom": {"Se": [[11.859, 5.268, 4.387], [11.465, 11.998, 12.676], [13.076, 8.805, 6.448], [4.216, 9.832, 9.891], [6.366, 0.048, 5.986], [8.771, 13.805, 3.189], [6.718, 3.611, 6.763], [6.874, 7.167, 4.561], [9.67, 1.867, 5.836], [3.929, 3.402, 1.509], [13.176, 10.745, 7.7], [14.016, 13.032, 1.833], [13.477, 5.574, 7.783], [9.033, 9.475, 14.136], [4.096, 12.268, 12.839], [1.652, 10.659, 0.806], [1.636, 6.086, 11.433], [5.796, 6.669, 8.383], [9.381, 12.34, 6.676], [0.682, 0.827, 4.174], [13.606, 2.81, 13.491], [12.732, 8.796, 14.224], [14.26, 9.072, 12.47], [4.359, 9.052, 2.742], [0.814, 14.498, 12.833], [3.726, 2.764, 12.324], [2.347, 12.007, 4.281], [14.431, 3.107, 1.281], [4.514, 9.284, 6.389], [0.788, 12.239, 12.23], [2.861, 14.287, 1.19], [0.725, 10.48, 8.949], [3.77, 2.0, 4.84], [8.223, 9.051, 7.542], [8.037, 7.205, 11.756], [9.824, 12.924, 14.126], [4.971, 8.495, 11.682], [1.602, 14.406, 7.243], [10.548, 4.598, 2.577], [12.023, 13.506, 5.062], [8.517, 0.58, 10.715], [11.101, 5.905, 13.341], [9.682, 11.181, 1.161], [1.737, 4.932, 13.506], [3.31, 3.689, 8.014], [4.995, 14.304, 2.213], [1.999, 7.247, 8.328], [13.026, 0.616, 13.358], [0.428, 2.44, 9.866], [7.013, 1.98, 13.967], [12.875, 1.952, 7.071], [6.395, 12.479, 13.385], [5.451, 10.512, 1.201], [11.01, 8.873, 10.879], [0.366, 5.042, 5.949], [7.112, 13.339, 9.97], [10.386, 5.445, 9.567], [3.779, 5.704, 5.147], [1.43, 6.391, 0.807], [2.476, 13.78, 9.372], [14.034, 7.055, 11.251], [13.229, 13.629, 9.449], [4.839, 0.933, 11.223], [7.154, 2.694, 3.183], [5.84, 5.517, 13.971], [11.766, 3.705, 10.405], [9.45, 4.151, 13.529], [9.996, 9.465, 4.213], [1.205, 8.387, 3.791], [11.674, 1.46, 2.597], [3.197, 8.551, 13.198], [6.998, 3.922, 10.706], [13.889, 5.326, 1.533], [7.446, 11.6, 11.485], [10.076, 5.895, 5.807], [9.623, 6.74, 2.122], [6.737, 11.167, 4.645], [13.581, 9.31, 4.216]], "Si": [[13.227, 14.487, 3.399], [9.149, 7.331, 4.293], [10.448, 0.426, 4.219], [5.147, 3.335, 14.069], [5.008, 1.981, 2.911], [13.277, 3.496, 8.715], [1.47, 13.589, 2.867], [2.374, 5.472, 6.934], [14.35, 0.807, 8.365], [6.411, 8.021, 6.636], [4.076, 8.176, 8.323], [7.842, 13.076, 5.144], [6.86, 1.858, 11.652], [7.58, 5.126, 12.555], [2.379, 10.161, 2.913], [10.254, 6.784, 11.429], [7.441, 1.974, 5.34], [11.011, 9.745, 13.01], [3.696, 10.499, 14.252], [8.598, 10.409, 5.757], [4.53, 3.741, 6.099], [0.652, 12.528, 9.947]]}}, "run_times": ["melt and quench on a learned NEP in LAMMPS, and an anneal on PET-MAD-S 1.6, 6 runs (100 atoms): 1,118 to 1,559 s each on 4 vCPUs (AMD EPYC).", "r²SCAN+rVV10 relaxation in VASP, 6 runs (100 atoms): 556 to 1,895 s each on 16 vCPUs (AMD EPYC).", "r²SCAN response to a field in VASP, 4 runs (100 atoms): 991 to 2,544 s each on 16 vCPUs (AMD EPYC, Intel Xeon).", "r²SCAN+rVV10 force constants in VASP, 4 runs (100 atoms): 548 to 1,164 s each on 16 vCPUs (AMD EPYC, Intel Xeon).", "r²SCAN+rVV10 elastic constants in VASP, 6 runs (100 atoms): 873 to 1,424 s each on 16 vCPUs (AMD EPYC).", "HSE06 levels in VASP, 4 runs (100 atoms): 132 to 187 s each on 16 vCPUs (AMD EPYC, Intel Xeon).", "r²SCAN optical spectrum in VASP, 4 runs (100 atoms): 387 to 1,063 s each on 16 vCPUs (AMD EPYC, Intel Xeon)."]}